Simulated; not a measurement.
{"step": "Rh(C2H4)2(acac)* → Rh(CH3C(O)CHC(CH2)O)(C2H4)2* + H*", "abbreviations": {"acac": "acetylacetonate, C5H7O2"}, "face": "Rh(111)", "about": "Part of a network of reactions for the thermal atomic layer deposition of Rh on itself. The slab was cut from the crystal at rev-vdW-DF2's lattice (a = 3.811 Å), and is 6.6 Å thick, with its lowest 50% of atoms held. In rev-vdW-DF2's tests of this slab with Cl, CO and an adatom, a finer k-mesh than the energies' moved an energy of adsorption by up to 0.01 eV (0.6%), a wider cell (where the site was the same) by 0.04 eV (2.1%), and more held layers by 0.06 eV (3.0%), where the percentages are of those energies' mean size. The clean slab has no moment in rev-vdW-DF2, but r²SCAN+rVV10 has a magnetic state that is 3 meV an atom lower, which isn't used.", "method": "Plane-wave PAW DFT in our DFT code. rev-vdW-DF2 made the structures and vibrations, from starts that learned potentials proposed, and r²SCAN+rVV10, optB88-vdW and RPBE are single points on those structures. optB88-vdW is close kin to rev-vdW-DF2, so their agreement shows little, and RPBE has no dispersion, so it binds large fragments too weakly. A star marks what is adsorbed. Each fragment is alone in its cell on a clean face, where a film that grows is crowded and rough. Energies are electronic, with no zero-point energy unless they say so. The slab is Rh100, with its lowest 50 atoms held, in a cell of 1.57 nm² by 25 Å, with a dipole correction. Its k-mesh is 2×2 shifted for structures and 3×3 for energies, which are extrapolated from a Gaussian smearing of 0.2 eV. Each energy had a search for lower electronic states. rev-vdW-DF2's also tested for a magnet, and the other methods have spin only where it found one. Wavenumbers are with the slab held still, so by the reduced mass the stretch of a bond to one of its atoms is too low, by up to about half where that atom is much the lighter. Reactants and products are each at their lowest found, and apart, from runs that aren't among those timed here. For a metal complex that any cycle doses, a whole silane, H2, O2, O3 and N2O, that is only among the forms in which it lands from the gas. Free molecules and solids were relaxed in rev-vdW-DF2 too, in cells and meshes of their own, and each method has one cutoff for them and the slab. Atoms count as bonded within 1.22 times the sum of their covalent radii plus 0.1 Å, and hollows of different stacking aren't told apart.", "search": "The learned potential PET-MAD began 18 scans and 40 guesses with the bonds half made, and refined the lowest, which it also tried at 24 other places. Another learned potential climbed from 32 copies of the lowest tops. DFT tried 3 of the lowest paths, and a lower one may exist. Moves between sites and conformers are taken to be faster than the step. One calculator jumped between all these structures, which is the likely cause of any warning on its trajectory's energy.", "known_errors": ["Against 15 barriers of small molecules on Ru, Rh, Ir and NiAl, derived from measurements (three are those of functionals that match molecular beams, one of them RPBE), the mean absolute error was 0.41 eV (46% of the mean size) in rev-vdW-DF2, 0.50 (55%) in r²SCAN+rVV10, 0.35 (39%) in optB88-vdW and 0.16 (18%) in RPBE. On average rev-vdW-DF2 put the 7 from the gas 0.56 eV (77%) too low, the 5 splittings on the surface 0.29 eV (31%) too low and the 3 recombinations 0.28 eV (22%) too high. In rev-vdW-DF2, 29 differences between them of over 0.2 eV (0.87 on average) were 58% off, and 86% had the right sign. So rev-vdW-DF2 missed our pass mark (0.2 eV and 25%, with differences under 50% off and 85% right in sign). RPBE met it. Trends between faces are barely tested. No measured case had a halogen, a precursor or a large ligand, or was on Mo or a silicide.", "In all 26 whole reactions that were checked against tabulated enthalpies (of metal halides, carbonyls and RuO₄), all four methods put the way from the gaseous precursor to the film too far uphill, by a mean 1.6 to 1.9 eV a molecule (47% to 57% of the mean size). Their spread doesn't show this error, and how it's shared among the steps is unknown.", "A random 162 steps were searched again on PET-MAD alone, about three times as hard and from another seed. In rev-vdW-DF2 its top was over 0.1 eV lower (about 14% of a typical barrier) in 24, and that much higher in 11. Only 10 of the lower ones were converged saddles that lead to the products, and those were at most 0.5 eV lower.", "As a test of the program alone, VASP made r²SCAN+rVV10 single points on the same structures for 1099 steps of smaller fragments without spin. Its barriers differed from our DFT code's by a mean 0.004 eV (0.6% of their mean size), and by at most 0.03."], "outcome": "The top is a saddle that was converged on DFT's forces, with a negative curvature along its mode. DFT relaxations from its two sides gave the structures before and after it. Those could stop at 0.05 eV/Å, so either may be a shelf and no true minimum.", "top_above_the_reactants_eV": {"rev-vdW-DF2": 0.45, "r²SCAN+rVV10": 0.39, "optB88-vdW": 0.54, "RPBE": 0.55, "range": "0.16 eV, 33% of their mean size (0.15 eV without RPBE)"}, "top_above_the_free_molecule_eV": {"rev-vdW-DF2": -2.02, "r²SCAN+rVV10": -2.73, "optB88-vdW": -1.94, "RPBE": 1.02, "range": "3.75 eV, 195% of their mean size (0.79 eV without RPBE)", "signs": "differ, but only by RPBE's"}, "reaction_energy_eV": {"rev-vdW-DF2": -0.34, "r²SCAN+rVV10": -0.42, "optB88-vdW": -0.22, "RPBE": -0.2, "range": "0.22 eV, 75% of their mean size (0.20 eV without RPBE)", "signs": "agree"}, "rates": {"about": "By transition-state theory, at kT/h over the highest in free energy of the top and the two sides, with no tunnelling, diffusion or count of equivalent paths. Where two fragments meet, a constant is per site, and is to be multiplied by both coverages. The adsorbate's atoms vibrate harmonically on a rigid slab, with imaginary modes and those under 50 cm⁻¹ raised to that, which understates the entropy of what is loosely bound.", "°C": [200, 300, 400], "forward": {"rev-vdW-DF2_zero_point_change_to_the_top_eV": -0.15, "rev-vdW-DF2_prefactor_over_the_top_at_300_°C_per_s": "5.3e+12", "log10_rate_constant_per_s": {"rev-vdW-DF2": [9.5, 10.1, 10.5], "r²SCAN+rVV10": [10.1, 10.6, 10.9], "optB88-vdW": [8.4, 9.2, 9.8], "RPBE": [8.3, 9.1, 9.7], "range": [1.8, 1.5, 1.2], "range_without_RPBE": [1.7, 1.4, 1.1]}}, "backward": {"rev-vdW-DF2_zero_point_change_to_the_top_eV": 0.05, "rev-vdW-DF2_prefactor_over_the_top_at_300_°C_per_s": "3.7e+12", "log10_rate_constant_per_s": {"rev-vdW-DF2": [3.6, 5.2, 6.3], "r²SCAN+rVV10": [3.4, 5.0, 6.2], "optB88-vdW": [3.9, 5.4, 6.5], "RPBE": [4.0, 5.5, 6.6], "range": [0.6, 0.5, 0.4], "range_without_RPBE": [0.5, 0.4, 0.3]}}, "from_the_gas": {"about": "Of an ideal gas that is trapped at every collision, and then either leaves or takes this step, on 15 sites a nm².", "collisions_per_site_and_s_at_10_Pa": [5000.0, 4600.0, 4200.0], "log10_chance_per_collision": {"rev-vdW-DF2": [0.0, 0.0, 0.0], "r²SCAN+rVV10": [0.0, 0.0, 0.0], "optB88-vdW": [0.0, 0.0, 0.0], "RPBE": [-16.7, -15.0, -13.8], "range": [16.7, 15.0, 13.8], "range_without_RPBE": [0.0, 0.0, 0.0]}}}, "in_rev-vdW-DF2": {"apart": {"Rh(C2H4)2(acac)*": "Rh to 2 Rh; C to 1 Rh (×3); O to 1 Rh (×2)", "Rh(CH3C(O)CHC(CH2)O)(C2H4)2*": "Rh to 3 Rh; C to 3 Rh; H to 1 Rh; C to 1 Rh (×2); O to 1 Rh", "H*": "H to 3 Rh"}, "along_the_path": {"before": {"eV_against_the_top_on_the_structures_mesh": -0.45, "parting_C14–H17_Å": 1.1, "bonded": "Rh to 2 Rh; C to 1 Rh (×3); O to 1 Rh (×2)"}, "top": {"eV_against_the_top_on_the_structures_mesh": 0.0, "parting_C14–H17_Å": 1.4, "bonded": "Rh to 2 Rh; C to 1 Rh (×4); H to 1 Rh; O to 1 Rh (×2)"}, "after": {"eV_against_the_top_on_the_structures_mesh": -0.44, "parting_C14–H17_Å": 2.24, "bonded": "Rh to 1 Rh; C to 1 Rh (×4); H to 3 Rh; O to 1 Rh (×2)"}}, "at_the_top": {"bonds_to_the_slab_Å": {"Rh1–Rh(s)": [3.01, 3.06], "C14–Rh(s)": [2.27], "H17–Rh(s)": [1.75], "C18–Rh(s)": [2.21], "O19–Rh(s)": [2.15], "C20–Rh(s)": [2.15], "C22–Rh(s)": [2.23], "O27–Rh(s)": [2.14]}, "own_bonds_Å": {"Rh1–C2": 2.11, "Rh1–C5": 2.13, "C2–C5": 1.4, "Rh1–C8": 2.12, "Rh1–C11": 2.13, "C8–C11": 1.41, "C14–H17": 1.4, "C14–C18": 1.46, "Rh1–O19": 2.11, "C18–O19": 1.35, "C18–C20": 1.46, "C20–C22": 1.44, "C22–C23": 1.51, "Rh1–O27": 2.09, "C22–O27": 1.37}, "bader_charge_e": -0.31, "bader_charges_e": {"Rh1": 0.66, "C2": -0.07, "C5": -0.09, "C8": -0.07, "C11": -0.09, "C14": -0.08, "C18": 0.54, "O19": -1.03, "C20": -0.08, "C22": 0.52, "C23": 0.02, "O27": -1.02}, "work_function_eV": {"clean": 5.42, "with_it": 4.25}, "d_band_centre_of_the_bonded_atoms_when_clean_eV": -1.77, "largest_move_of_a_slab_atom_Å": 0.23, "wavenumbers_cm-1": "688i 44 62 75 85 93 114 131 144 158 181 213 243 250 254 281 286 302 323 383 390 392 407 409 427 457 482 512 542 604 668 685 716 793 800 802 848 866 885 897 899 926 950 958 977 988 992 1055 1057 1103 1176 1182 1209 1211 1217 1258 1265 1346 1385 1388 1397 1404 1409 1429 1465 1481 1482 2855 2870 2914 2927 2999 3014 3018 3028 3035 3062 3065 3084 3103 3112", "structure_Å": "Rh1 0.00 0.00 2.72; C2 1.35 0.81 4.13; H3 1.46 0.20 5.02; H4 1.02 1.84 4.31; C5 2.06 0.50 2.96; H6 2.32 1.32 2.27; H7 2.73 -0.36 2.90; C8 -0.36 -1.51 4.17; H9 0.09 -1.29 5.14; H10 -1.44 -1.66 4.18; C11 0.40 -2.06 3.12; H12 -0.10 -2.68 2.37; H13 1.47 -2.26 3.23; C14 -1.46 4.07 2.46; H15 -0.51 4.39 2.90; H16 -2.35 4.48 2.95; H17 -1.37 5.00 1.41; C18 -1.50 2.65 2.13; O19 -0.31 2.00 2.10; C20 -2.76 1.91 2.22; H21 -3.59 2.48 2.62; C22 -2.95 0.49 2.20; C23 -4.18 -0.07 2.87; H24 -3.94 -0.28 3.93; H25 -5.03 0.62 2.81; H26 -4.48 -1.04 2.41; O27 -1.95 -0.45 2.13; Rh(s) 1.01 -0.92 0.04; Rh(s) -0.28 1.43 0.03; Rh(s) -1.69 3.74 0.22; Rh(s) -3.13 1.38 0.17; Rh(s) -1.71 -0.92 0.06"}}, "notes": ["Rh(C2H4)2(acac)* is taken as it lands from the gas, with no full bond from its Rh to the slab. A form with one may be much lower, and may be the one in which it lands on another face.", "Whatever has over nine atoms other than H is in a wider cell than the rest. Each energy is taken against its own cell's clean slab.", "In RPBE the reactant lies above the free molecule at this structure, so that method's rates here mean little."], "doubts": ["Some of these results are doubtful; see the notes after them."], "notes_on_the_results": {"doubts": ["On PET-MAD the molecule broke as it landed in 12 of 112 tries, so it probably also has a faster way to split than this one."]}, "run_times": ["a search for a fragment's poses with the learned potential PET-MAD (127 atoms): 2,050 s on 16 vCPUs (AMD EPYC).", "a search for a step's saddles with the learned potential PET-MAD (127 atoms): 1,677 s on 16 vCPUs (AMD EPYC).", "rev-vdW-DF2 search for a saddle and its ends in our DFT code, with the learned potential PET-MAD choosing the steps (127 atoms): 2,600 s on 16 vCPUs (AMD EPYC).", "rev-vdW-DF2 relaxation of a slab in our DFT code (100 atoms): 59 s on 16 vCPUs (AMD EPYC).", "rev-vdW-DF2 single point on a slab in our DFT code, with a search for lower electronic states, 3 runs (100 to 127 atoms): 37 to 1,377 s each on 16 vCPUs (AMD EPYC).", "r²SCAN+rVV10 single point on a slab in our DFT code, with a search for lower electronic states, 2 runs (100 to 127 atoms): 352 to 596 s each on 16 vCPUs (AMD EPYC).", "optB88-vdW single point on a slab in our DFT code, with a search for lower electronic states, 2 runs (100 to 127 atoms): 75 to 180 s each on 16 vCPUs (AMD EPYC).", "RPBE single point on a slab in our DFT code, with a search for lower electronic states, 2 runs (100 to 127 atoms): 57 to 131 s each on 16 vCPUs (AMD EPYC).", "searches for saddles and their ends with a learned potential, and not DFT (127 atoms): 21 s on one shared H100.", "rev-vdW-DF2 force constants of an adsorbate by finite differences in our DFT code, 5 runs (127 atoms): 1,651 to 2,062 s each on 16 vCPUs (AMD EPYC)."]}